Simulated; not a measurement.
{"formula": "C14H18Cu2N2O14", "space_group": "P-1", "property": "effective masses", "method": {"name": "r²SCAN+rVV10 without spin–orbit coupling or phonons, as the bare bands' conductivity masses, averaged over each edge's carriers at 300 K", "program": "The DFT code and BoltzTraP2 26.3.1", "known_error": "We have no test on magnets or on bands as narrow as its electrons' and holes', whose masses depend strongly on the functional, and whose real carriers often hop as small polarons."}, "notes": ["A carrier's mass is the harmonic mean over directions.", "The distance to the next band is the least at one k-point, among the states within 0.1 eV of the edge.", "The moments are held in their order, which a real crystal may have lost at 300 K. Another order, even of nearly the same energy, can halve or double a heavy mass.", "Values are capped at 50 mₑ. A heavier mass is only rough, and the interpolation's noise can make it far too light.", "The remaining notes are on the crystal's structure and ground state.", "r²SCAN binds monovalent Cu in oxides too weakly against divalent Cu and the metal, by about 0.1 eV for each Cu atom in our test against measurement. So it makes Cu₂O unstable against CuO and Cu, though the real one is stable.", "Without a U, the gap in r²SCAN+rVV10 of a compound with moments on an open d shell can be several times too narrow.", "r²SCAN+rVV10 can choose the wrong magnetic order, or give one to a crystal that really has none."], "caution": "Some of these results are doubtful; see the notes after them.", "structure": {"cell": {"a": 7.175, "b": 8.08, "c": 9.041, "alpha": 72.38, "beta": 78.34, "gamma": 66.54}, "sites": [["N", "2i", 0.0986, 0.0697, 0.0668], ["H", "2i", -0.005, 0.3162, 0.8967], ["H", "2i", 0.1833, 0.8143, 0.2277], ["H", "2i", 0.164, 0.4936, 0.4839], ["H", "2i", 0.173, -0.0031, 0.6091], ["H", "2i", 0.2398, 0.156, 0.4986], ["H", "2i", 0.2846, 0.3826, 0.9181], ["H", "2i", 0.4729, 0.2929, 0.0271], ["H", "2i", 0.4353, 0.0739, 0.6952], ["H", "2i", 0.4765, 0.146, 0.8247], ["Cu", "2i", 0.2159, 0.1738, 0.1781], ["C", "2i", 0.0032, 0.8248, 0.0577], ["C", "2i", 0.1021, 0.8958, 0.1253], ["C", "2i", 0.1468, 0.6521, 0.7054], ["C", "2i", 0.3113, 0.4967, 0.4916], ["C", "2i", 0.3329, 0.5757, 0.6008], ["C", "2i", 0.4497, 0.3382, 0.2726], ["C", "2i", 0.4766, 0.4206, 0.3906], ["O", "2i", 0.0311, 0.8202, 0.6582], ["O", "2i", 0.1024, 0.5458, 0.828], ["O", "2i", 0.2363, 0.0842, 0.6064], ["O", "2i", 0.2905, 0.2945, 0.3001], ["O", "2i", 0.381, 0.2631, 0.9779], ["O", "2i", 0.4227, 0.6798, 0.843], ["O", "2i", 0.4568, 0.9164, 0.2595]], "relaxed_in": "r²SCAN+rVV10", "starting_structure": "a measured one from the Crystallography Open Database"}, "values": {"electron_mass_mₑ": "over 50", "electron_masses_by_direction_mₑ": {"at 26° from b": "over 50", "at 14° from [11−1]": "over 50", "at 19° from [1−11]": "over 50"}, "electron_mass_within_layers_mₑ": "over 50", "electron_density_of_states_mass_mₑ": 26, "effective_density_of_conduction_states_at_300_K_per_cm3": 3.4e+21, "conduction_bottom_at": "Γ", "distance_to_the_next_conduction_band_of_its_spin_eV": 0.6, "hole_mass_mₑ": 39, "hole_masses_by_direction_mₑ": {"at 18° from [1−10]": 16, "at 6° from [01−1]": "over 50", "at 12° from [111]": "over 50"}, "hole_mass_within_layers_mₑ": 34, "hole_density_of_states_mass_mₑ": 16, "effective_density_of_valence_states_at_300_K_per_cm3": 1.6e+21, "valence_top_at": "Γ", "distance_to_the_next_valence_band_of_its_spin_eV": 0.43}, "ground_state": {"method": "r²SCAN+rVV10", "program": "dft", "energy_above_hull_meV_per_atom": 152, "magnetic_order": "antiferromagnetic"}, "notes_on_the_results": {"notes": ["Electrons, whose edge lies at Γ: 270 mₑ at 26° from b, 490 at 14° from [11−1] and 1200 at 19° from [1−11], with a harmonic mean of 460. Within the layers the mass runs from 300 mₑ at 5° from [1−1−1] to 710 at 5° from a, with a harmonic mean of 420. Their density-of-states mass, with all bands and valleys, is 26.2 mₑ. At the edge's own wavevector, the next band of its spin lies 0.62 eV higher. Among the states within 0.1 eV of the edge, that vertical distance falls to about 0.60 eV.", "Holes, whose edge lies at Γ: 16.2 mₑ at 18° from [1−10], 71 at 6° from [01−1] and 800 at 12° from [111], with a harmonic mean of 38.9. Within the layers the mass runs from 17.4 mₑ at 26° from [1−1−1] to 780 at 11° from [111], with a harmonic mean of 34.1, or 25.8 with the heavier counted as 50. Their density-of-states mass, with all bands and valleys, is 15.7 mₑ. At the edge's own wavevector, the next band of its spin lies 0.55 eV lower. Among the states within 0.1 eV of the edge, that vertical distance falls to about 0.43 eV.", "The gap of these bands, 1.47 eV, is well under HSE06's, 3.72, but HSE06 can overstate the gaps of such compounds, so either may be the nearer."]}, "run_times": {"this_property": ["r²SCAN+rVV10 single point with band energies, 5 runs (50 atoms, 100 k-points, spin-polarised): from 91 s (bands at 1 k-point) to 3.6 min (bands at 320 k-points) on 16 vCPUs (AMD EPYC), summing to 13 min.", "BoltzTraP2, band interpolation and Boltzmann transport (50 atoms, 6 bands, 107 irreducible k-points): 3 s on 4 vCPUs (Intel Xeon).", "Together these used 3.5 vCPU-hours."]}}